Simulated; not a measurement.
{"formula": "LaY3P4", "space_group": "Cmmm", "property": "Bader charges", "method": {"name": "r²SCAN, with Bader's analysis of the density", "program": "our DFT code", "known_error": "In our tests on over 100 crystals, our DFT code's and VASP's mean charges of an element differed by 0.01 e in the median, and by about 0.3 e at most, in perchlorates, where our DFT code's match a calculation with all the electrons."}, "notes": ["A Bader charge is not an oxidation state: in a salt it's usually smaller, and in an alloy it also counts how the atoms share the space.", "Our own script averages the atoms' charges, and gives any maximum of the density on a bond between two like atoms of a non-metal or metalloid to those atoms.", "Electrons between the atoms, as in an electride, count as an atom's unless the density has a maximum there."], "values": {"mean_charges_e": {"La": 1.69, "Y": 1.87, "P": -1.83}, "mean_basin_volumes_Å3": {"La": 21.1, "Y": 15.4, "P": 31.6}}, "structure": {"cell": {"a": 8.181, "b": 11.565, "c": 4.09}, "sites": [["La", "2a", 0, 0, 0], ["Y", "2b", 0.5, 0, 0], ["Y", "4f", 0.25, 0.25, 0.5], ["P", "4h", 0.2594, 0, 0.5], ["P", "4i", 0, 0.2545, 0]], "relaxed_in": "r²SCAN", "starting_structure": "a calculated one from the Alexandria database"}, "ground_state": {"method": "r²SCAN", "program": "our DFT code", "energy_above_hull_meV_per_atom": 21, "magnetic_order": "none"}, "run_times": {"this_property": ["Our DFT code, r²SCAN single point with Bader charges (8 atoms, 432 k-points): 17 s on 4 vCPUs (AMD EPYC)."]}}